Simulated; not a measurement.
{"formula": "CuAu3", "space_group": "I4/mmm", "property": "plasma frequency and Fermi velocity", "method": {"name": "r²SCAN", "program": "The DFT code and BoltzTraP2 26.3.1", "known_error": "In our tests on 28 metals, its plasma frequencies missed the measured ones by 13% in the median and were mostly too high, most of all in the magnets Fe and FeSn, at 1.7 and 2.6 times the measured."}, "notes": ["BoltzTraP2 interpolated the bands from 278 irreducible k-points. The sums over the Fermi surface are at 300 K, without spin–orbit coupling. The plasma frequency is Drude's, unscreened. All electrons are taken to have one mean free path λ, which isn't calculated. Correlations that make electrons heavier are left out."], "caution": "The crystal's structure or ground state is in some doubt; see the notes after the results.", "values": {"plasma_frequency_eV": 7.9, "rms_fermi_velocity_1e5_m_per_s": 12.0, "resistivity_times_mean_free_path_1e-16_ohm_m2": 9.89, "lowest_plasma_frequency_eV": 7.46, "highest_plasma_frequency_eV": 8.71, "resistivity_times_mean_free_path_along_best_axis_1e-16_ohm_m2": 8.22, "resistivity_times_mean_free_path_along_worst_axis_1e-16_ohm_m2": 11.0}, "structure": {"cell": {"a": 3.994, "c": 8.1}, "sites": [["Cu", "2a", 0, 0, 0], ["Au", "2b", 0, 0, 0.5], ["Au", "4d", 0, 0.5, 0.25]], "relaxed_in": "r²SCAN", "starting_structure": "a calculated one from the Alexandria database"}, "ground_state": {"method": "r²SCAN", "program": "dft", "energy_above_hull_meV_per_atom": 17, "magnetic_order": "none"}, "notes_on_the_results": {"notes": ["The plasma frequency is 7.46 eV in the ab plane and 8.71 along c, with a root mean square of 7.90. On their own k-mesh, these sums have 0.27 states per eV and atom at the Fermi level.", "The resistivity times λ is 11.0 × 10⁻¹⁶ Ω m² in the ab plane and 8.22 along c, with a harmonic mean of 9.89.", "The remaining notes are on the crystal's structure and ground state.", "Another structure of this formula, one from Alexandria in space group P4/mmm, lies 14 meV per atom below the crystal."]}, "run_times": {"this_property": ["r²SCAN single point with band energies, 3 runs (4 atoms, 800 k-points): from 11 s (bands at 105 k-points) to 26 s (bands at 320 k-points) on 4 vCPUs (Intel Xeon), summing to 53 s.", "BoltzTraP2, band interpolation and Boltzmann transport, 2 runs (4 atoms, 3 bands): 5 s (105 irreducible k-points) and 6 s (278 irreducible k-points) on 4 vCPUs (AMD EPYC).", "Together these used 4.3 vCPU-minutes."]}}